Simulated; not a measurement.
{"formula": "La7Ir2Te2", "space_group": "Imm2", "property": "magnetic moments under pressure", "method": {"name": "r²SCAN, from cells of slightly less and more volume with the shape and atoms relaxed, at 0 K", "program": "dft", "known_error": "In our tests of r²SCAN on three strongly magnetic metals, the net moment's fall with pressure was within 12% of the measured one in two of them, but three times too small in YFe₂, and in 29 crystals whose d ln m/d ln V was 1 or more, another meta-GGA found no magnetic order in half, and typically differed by a factor of two in the rest."}, "notes": ["The values leave out spin–orbit coupling."], "caution": "Some of these results are doubtful; see the notes after them.", "structure": {"cell": {"a": 4.115, "b": 16.745, "c": 10.104}, "sites": [["La", "2a", 0, 0, 0], ["La", "4d", 0, 0.1317, 0.4102], ["La", "4d", 0, 0.3165, 0.6091], ["La", "4d", 0, 0.354, 0.2674], ["Ir", "4d", 0, 0.2418, 0.9057], ["Te", "2a", 0, 0, 0.6621], ["Te", "2b", 0, 0.5, 0.7568]], "relaxed_in": "r²SCAN", "starting_structure": "a calculated one from the Open Quantum Materials Database"}, "values": {"log_moment_slope_with_log_volume": 7.12, "hydrostatic_bulk_modulus_GPa": 46.3}, "ground_state": {"method": "r²SCAN", "program": "dft", "energy_above_hull_meV_per_atom": 57, "magnetic_order": "ferromagnetic", "kind_of_order_is_decided_in_this_method": false}, "notes_on_the_results": {"notes": ["With 2% less and more volume (steps of 0.02 in ln V), and the shape and atoms relaxed, in the same magnetic order, the pressure changes by +0.95 and −0.90 GPa, which is a bulk modulus of 46.3 GPa. Each 1% of volume changes a by 0.19%, b by 0.32% and c by 0.50%.", "The integral of the spin density's size, which is 0.13 μB per atom, changes by −15.87% when squeezed and by +12.62% when stretched, so d ln m/d ln V is 7.12. The net moment changes by −0.028 and −0.014 μB per formula unit.", "Its elastic constants didn't settle whether the structure is mechanically stable, and these results are for it with its symmetry kept.", "The remaining notes are on the crystal's structure and ground state.", "The magnetic order is undecided, since no order with opposed spins was tried. DFT often gives a metal weak moments that the real one lacks, so this one's may not be real."]}, "run_times": {"this_property": ["r²SCAN relaxation in a fixed cell, 6 runs (11 atoms, 288 k-points, spin-polarised): from 5.2 min (3 steps) to 8.6 min (4 steps) on 16 vCPUs (Intel Xeon), summing to 42 min."]}}